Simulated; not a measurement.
{"step": "Zr(N(CH3)2)2(Cp)* → Zr(N(CH3)2)2* + (Cp)*", "abbreviations": {"Cp": "cyclopentadienyl, C5H5"}, "face": "ZrSi₂(021)", "about": "Part of a network of reactions for the thermal atomic layer deposition of ZrSi2 on itself. The slab was cut from the crystal at rev-vdW-DF2's lattice (a = 3.698, b = 14.789, c = 3.674 Å), and is 8.9 Å thick, with its lowest 56% of atoms held and Si outermost. In rev-vdW-DF2 it had the lowest surface energy, by only 2.8%, of 36 endings of 9 low-index faces that aren't polar, each in its smallest cell, at chemical potentials midway between those of the film's equilibria with its two neighbouring solids. In rev-vdW-DF2's tests of this slab with Cl, CO and an adatom, a finer k-mesh than the energies' moved an energy of adsorption by up to 0.02 eV (1.3%), a wider cell (where the site was the same) by 0.03 eV (2.3%), and more held layers by 0.10 eV (7.1%), where the percentages are of those energies' mean size. By rev-vdW-DF2's static energies this ending would take up more Si even at the film's Si-poor limit, so a lone fragment here binds to a face that would probably be partly covered.", "method": "Plane-wave PAW DFT in our DFT code. rev-vdW-DF2 made the structures and vibrations, from starts that learned potentials proposed, and r²SCAN+rVV10, optB88-vdW and RPBE are single points on those structures. optB88-vdW is close kin to rev-vdW-DF2, so their agreement shows little, and RPBE has no dispersion, so it binds large fragments too weakly. A star marks what is adsorbed. Each fragment is alone in its cell on a clean face, where a film that grows is crowded and rough. Energies are electronic, with no zero-point energy unless they say so. The slab is Zr30Si60, with its lowest 50 atoms held, in a cell of 1.53 nm² by 27.5 Å, with a dipole correction. Its k-mesh is 2×2 shifted for structures and 2×2 shifted for energies, which are extrapolated from a Gaussian smearing of 0.2 eV. Each energy had a search for lower electronic states. rev-vdW-DF2's also tested for a magnet, and the other methods have spin only where it found one. Wavenumbers are with the slab held still, so by the reduced mass the stretch of a bond to one of its atoms is too low, by up to about half where that atom is much the lighter. Reactants and products are each at their lowest found, and apart, from runs that aren't among those timed here. Atoms count as bonded within 1.22 times the sum of their covalent radii plus 0.1 Å, and hollows of different stacking aren't told apart.", "search": "The learned potential PET-MAD began 32 scans, and refined the lowest, which it also tried at 24 other places. Another learned potential climbed from 32 copies of the lowest tops. A second search began from a low pose of Zr(N(CH3)2)2(Cp)* that DFT had relaxed. DFT tried 4 of the lowest paths, and a lower one may exist. Moves between sites and conformers are taken to be faster than the step. One calculator jumped between all these structures, which is the likely cause of any warning on its trajectory's energy.", "known_errors": ["Against 15 barriers of small molecules on Ru, Rh, Ir and NiAl, derived from measurements (three are those of functionals that match molecular beams, one of them RPBE), the mean absolute error was 0.41 eV (46% of the mean size) in rev-vdW-DF2, 0.50 (55%) in r²SCAN+rVV10, 0.35 (39%) in optB88-vdW and 0.16 (18%) in RPBE. On average rev-vdW-DF2 put the 7 from the gas 0.56 eV (77%) too low, the 5 splittings on the surface 0.29 eV (31%) too low and the 3 recombinations 0.28 eV (22%) too high. In rev-vdW-DF2, 29 differences between them of over 0.2 eV (0.87 on average) were 58% off, and 86% had the right sign. So rev-vdW-DF2 missed our pass mark (0.2 eV and 25%, with differences under 50% off and 85% right in sign). RPBE met it. Trends between faces are barely tested. No measured case had a halogen, a precursor or a large ligand, or was on Mo or a silicide.", "In all 26 whole reactions that were checked against tabulated enthalpies (of metal halides, carbonyls and RuO₄), all four methods put the way from the gaseous precursor to the film too far uphill, by a mean 1.6 to 1.9 eV a molecule (47% to 57% of the mean size). Their spread doesn't show this error, and how it's shared among the steps is unknown.", "A random 162 steps were searched again on PET-MAD alone, about three times as hard and from another seed. In rev-vdW-DF2 its top was over 0.1 eV lower (about 14% of a typical barrier) in 24, and that much higher in 11. Only 10 of the lower ones were converged saddles that lead to the products, and those were at most 0.5 eV lower.", "As a test of the program alone, VASP made r²SCAN+rVV10 single points on the same structures for 1099 steps of smaller fragments without spin. Its barriers differed from our DFT code's by a mean 0.004 eV (0.6% of their mean size), and by at most 0.03."], "outcome": "The top is a saddle that was converged on DFT's forces, with a negative curvature along its mode. DFT relaxations from its two sides gave the structures before and after it. Those could stop at 0.05 eV/Å, so either may be a shelf and no true minimum. It's the highest point of a path of several stages, not all of which DFT followed.", "top_above_the_reactants_eV": {"rev-vdW-DF2": 1.83, "r²SCAN+rVV10": 1.9, "optB88-vdW": 1.87, "RPBE": 1.57, "range": "0.33 eV, 18% of their mean size (0.07 eV without RPBE)"}, "reaction_energy_eV": {"rev-vdW-DF2": 0.69, "r²SCAN+rVV10": 0.67, "optB88-vdW": 0.75, "RPBE": 0.34, "range": "0.41 eV, 67% of their mean size (0.08 eV without RPBE)", "signs": "agree"}, "rates": {"about": "By transition-state theory, at kT/h over the highest in free energy of the top and the two sides, with no tunnelling, diffusion or count of equivalent paths. Where two fragments meet, a constant is per site, and is to be multiplied by both coverages. The adsorbate's atoms vibrate harmonically on a rigid slab, with imaginary modes and those under 50 cm⁻¹ raised to that, which understates the entropy of what is loosely bound.", "°C": [200, 300, 400], "forward": {"rev-vdW-DF2_zero_point_change_to_the_top_eV": -0.09, "rev-vdW-DF2_prefactor_over_the_top_at_300_°C_per_s": "5.6e+13", "log10_rate_constant_per_s": {"rev-vdW-DF2": [-4.9, -1.5, 0.8], "r²SCAN+rVV10": [-5.7, -2.2, 0.2], "optB88-vdW": [-5.3, -1.9, 0.5], "RPBE": [-2.1, 0.7, 2.7], "range": [3.6, 2.9, 2.5], "range_without_RPBE": [0.8, 0.7, 0.6]}}, "backward": {"rev-vdW-DF2_zero_point_change_to_the_top_eV": 0.01, "rev-vdW-DF2_prefactor_over_the_top_at_300_°C_per_s": "4.6e+11", "log10_rate_constant_per_s": {"rev-vdW-DF2": [-0.5, 1.6, 3.1], "r²SCAN+rVV10": [-1.6, 0.7, 2.3], "optB88-vdW": [-0.3, 1.7, 3.2], "RPBE": [-1.6, 0.7, 2.4], "range": [1.3, 1.0, 0.9], "range_without_RPBE": [1.3, 1.0, 0.9]}}}, "in_rev-vdW-DF2": {"apart": {"Zr(N(CH3)2)2(Cp)*": "Zr to 2 Si and 2 Zr; N to 1 Zr (×2)", "Zr(N(CH3)2)2*": "Zr to 3 Si and 3 Zr; N to 1 Zr", "(Cp)*": "C to 1 Si; C to 1 Zr"}, "along_the_path": {"before": {"eV_against_the_top_on_the_structures_mesh": -0.06, "parting_Zr1–C24_Å": 2.52, "bonded": "Zr to 3 Si and 3 Zr; N to 1 Si; N to 1 Zr; C to 1 Si"}, "top": {"eV_against_the_top_on_the_structures_mesh": 0.0, "parting_Zr1–C24_Å": 3.22, "bonded": "Zr to 3 Si and 3 Zr; N to 1 Si; N to 1 Zr; C to 1 Si"}, "after": {"eV_against_the_top_on_the_structures_mesh": -0.25, "parting_Zr1–C24_Å": 4.46, "bonded": "Zr to 4 Si and 2 Zr; N to 1 Si; C to 1 Si"}}, "at_the_top": {"bonds_to_the_slab_Å": {"Zr1–Si(s)": [2.55, 2.73, 2.87], "Zr1–Zr(s)": [3.09, 3.38, 3.66], "N6–Si(s)": [1.89], "N15–Zr(s)": [2.72], "C20–Si(s)": [2.07]}, "own_bonds_Å": {"Zr1–N6": 2.36, "C2–N6": 1.48, "N6–C7": 1.48, "Zr1–N15": 2.11, "C11–N15": 1.46, "Zr1–C16": 2.83, "N15–C16": 1.47, "C20–C22": 1.47, "C22–C24": 1.38, "C24–C26": 1.45, "C20–C28": 1.48, "C26–C28": 1.37}, "bader_charge_e": -0.43, "bader_charges_e": {"Zr1": 1.52, "C2": 0.3, "N6": -1.39, "C7": 0.27, "C11": 0.32, "N15": -1.17, "C16": 0.28, "C20": -0.45, "C22": -0.06, "C24": -0.13, "C26": -0.04, "C28": -0.05}, "work_function_eV": {"clean": 4.93, "with_it": 3.89}, "d_band_centre_of_the_bonded_atoms_when_clean_eV": 1.3, "largest_move_of_a_slab_atom_Å": 0.31, "wavenumbers_cm-1": "13 53 72 84 88 97 106 108 127 141 142 169 185 195 207 225 236 245 262 269 286 296 318 360 381 499 501 570 615 694 732 798 804 824 867 879 886 894 954 985 1008 1013 1025 1052 1060 1065 1096 1098 1105 1113 1123 1192 1200 1208 1270 1357 1376 1381 1392 1395 1406 1411 1412 1424 1425 1427 1432 1443 1456 1508 2833 2854 2862 2891 2892 2911 2915 2924 2945 2956 2977 2989 3031 3039 3114 3129 3136", "structure_Å": "Zr1 0.00 0.00 0.89; C2 -3.17 0.24 2.28; H3 -2.86 0.22 3.33; H4 -4.12 0.81 2.20; H5 -3.35 -0.79 1.94; N6 -2.12 0.87 1.46; C7 -1.88 2.22 2.01; H8 -1.67 2.16 3.09; H9 -1.03 2.71 1.51; H10 -2.76 2.88 1.85; C11 2.77 -1.23 2.19; H12 2.81 -2.04 1.46; H13 2.36 -1.63 3.14; H14 3.81 -0.90 2.39; N15 1.95 -0.12 1.70; C16 1.97 0.98 2.67; H17 1.85 0.60 3.70; H18 2.91 1.56 2.61; H19 1.16 1.71 2.47; C20 -1.24 -4.27 2.11; H21 -0.91 -5.31 2.27; C22 -0.21 -3.24 2.34; H23 0.83 -3.34 2.03; C24 -0.76 -2.22 3.09; H25 -0.21 -1.38 3.52; C26 -2.13 -2.59 3.42; H27 -2.81 -2.00 4.03; C28 -2.41 -3.80 2.87; H29 -3.35 -4.34 2.93; Si(s) -0.16 0.00 -1.97; Zr(s) -2.09 -2.05 -1.32; Zr(s) -0.30 2.70 -1.13; Zr(s) 2.47 0.19 -0.96; Si(s) 0.58 -2.04 -0.52; Si(s) -2.29 0.71 -0.41; Si(s) -1.81 -4.56 0.14"}}, "notes": ["Whatever has over nine atoms other than H is in a wider cell than the rest. Each energy is taken against its own cell's clean slab."], "doubts": ["Some of these results are doubtful; see the notes after them."], "notes_on_the_results": {"doubts": ["On a rigid slab the saddle has no imaginary mode, so its lowest one is left out of the rates."]}, "run_times": ["a search for a fragment's poses with the learned potential PET-MAD (119 atoms): 1,415 s on 16 vCPUs (Intel Xeon).", "a search for a step's saddles with the learned potential PET-MAD, 2 runs (119 atoms): 2,302 to 3,046 s each on 16 vCPUs (AMD EPYC).", "rev-vdW-DF2 search for a saddle and its ends in our DFT code, with the learned potential PET-MAD choosing the steps, 3 runs (119 atoms): 792 to 3,811 s each on 16 vCPUs (AMD EPYC, Intel Xeon).", "rev-vdW-DF2 relaxation of a slab in our DFT code (90 atoms): 52 s on 16 vCPUs (AMD EPYC).", "rev-vdW-DF2 single point on a slab in our DFT code, with a search for lower electronic states, 3 runs (90 to 119 atoms): 38 to 332 s each on 16 vCPUs (AMD EPYC, Intel Xeon).", "r²SCAN+rVV10 single point on a slab in our DFT code, with a search for lower electronic states, 2 runs (90 to 119 atoms): 129 to 473 s each on 16 vCPUs (AMD EPYC, Intel Xeon).", "optB88-vdW single point on a slab in our DFT code, with a search for lower electronic states, 2 runs (90 to 119 atoms): 42 to 78 s each on 16 vCPUs (Intel Xeon).", "RPBE single point on a slab in our DFT code, with a search for lower electronic states, 2 runs (90 to 119 atoms): 39 to 89 s each on 16 vCPUs (AMD EPYC, Intel Xeon).", "searches for saddles and their ends with a learned potential, and not DFT (119 atoms): 27 s on one shared H100.", "rev-vdW-DF2 force constants of an adsorbate by finite differences in our DFT code, 5 runs (119 atoms): 634 to 1,410 s each on 16 vCPUs (AMD EPYC, Intel Xeon)."]}